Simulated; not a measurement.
{"formula": "Na6MnS4", "space_group": "P6_3mc", "property": "dielectric response", "method": {"name": "r²SCAN finite displacements for the vibrations and the Born charges, by forces and Berry phases, and HSE06 perturbation theory for the electronic permittivity, at 0 K, in its magnetic order and averaged over that order's domains", "program": "dft", "known_error": "In our tests of this method on magnetic insulators in which HSE06 gave a value, most of them with a U, the electronic permittivity was typically 5% from the measured one (12 crystals, whose mean errors reached 10%), and the static one typically 7% (15, many measured at room temperature, whose mean errors reached 21%)."}, "notes": ["The indices and the reflectance, at normal incidence, hold well below the gap and above the vibrations, and the polarisability is by Clausius and Mossotti's relation. A single permittivity is a mean over directions, and the single index and the reflectance follow from the mean electronic permittivity. The principal indices are listed lowest first, and the birefringence is their spread.", "Tensors have x along a and y in the plane of a and b, and a Born tensor is that of the atom at its site's listed position, with a row for each direction of the field. An element's sites are numbered in the structure's order.", "The listed frequencies are harmonic, at Γ and transverse, with each degenerate set given once. Stability away from Γ wasn't calculated.", "The static permittivity is for a cell that keeps its shape, so it leaves out any part from a piezoelectric strain.", "The remaining notes are on the crystal's structure and ground state.", "r²SCAN can choose the wrong magnetic order, or give one to a crystal that really has none."], "caution": "Some of these results are doubtful; see the notes after them.", "values": {"static_permittivity": 7.86, "electronic_permittivity": 3.55, "ionic_permittivity": 4.31, "refractive_index": 1.88, "principal_refractive_indices": [1.878, 1.878, 1.895], "birefringence": 0.018, "reflectance_below_the_gap": 0.094, "electronic_polarisability_Å3_per_formula_unit": 26.3, "static_permittivity_tensor": [[7.81, 0, 0], [0, 7.81, 0], [0, 0, 7.96]], "electronic_permittivity_tensor": [[3.53, 0, 0], [0, 3.53, 0], [0, 0, 3.59]], "born_charges_e": [{"site": "Na1", "mean": 1.03, "tensor": [[0.99, 0.13, -0.07], [0.13, 1.14, 0.04], [-0.14, 0.08, 0.96]]}, {"site": "Na2", "mean": 1.05, "tensor": [[1.13, -0.21, -0.15], [-0.21, 0.89, 0.09], [-0.04, 0.03, 1.14]]}, {"site": "Mn", "mean": 1.44, "tensor": [[1.39, 0, 0], [0, 1.39, 0], [0, 0, 1.55]]}, {"site": "S1", "mean": -1.93, "tensor": [[-1.64, 0, 0], [0, -1.64, 0], [0, 0, -2.5]]}, {"site": "S2", "mean": -1.92, "tensor": [[-2.06, 0.12, -0.22], [0.12, -1.92, 0.13], [-0.16, 0.09, -1.79]]}], "infrared_active_frequencies_cm-1": [103, 108, 128, 149, 151, 153, 161, 165, 175, 178, 183, 195, 199, 250, 293, 301, 304], "permittivity_that_each_adds": [0.17, 0.01, 0.02, 0.36, 0.2, 0.99, 0.02, 0.01, 0.11, 0.2, 0.03, 0.79, 0.7, 0.21, 0.13, 0.05, 0.31], "other_optical_frequencies_cm-1": [78, 88, 94, 95, 102, 107, 121, 129, 132, 133, 143, 152, 158, 178, 193, 197, 208, 221, 222, 234, 239, 240, 292, 295, 307], "highest_polar_longitudinal_frequency_cm-1": 338}, "structure": {"cell": {"a": 8.956, "c": 6.919}, "sites": [["Na", "6c", 0.1464, 0.8536, 0], ["Na", "6c", 0.4679, 0.5321, 0.3312], ["Mn", "2b", "1/3", "2/3", 0.7137], ["S", "2b", "1/3", "2/3", 0.0617], ["S", "6c", 0.1862, 0.8138, 0.6049]], "relaxed_in": "r²SCAN", "starting_structure": "a measured one from the Crystallography Open Database"}, "ground_state": {"method": "r²SCAN", "program": "dft", "energy_above_hull_meV_per_atom": 0, "magnetic_order": "antiferromagnetic"}, "notes_on_the_results": {"notes": ["Those differ slightly, which adds to the error of any difference between the runs, and can by itself fail a check.", "Perturbation theory here doesn't take r²SCAN with spin, so the electronic permittivity is HSE06's, on the same structure. The field's k-mesh was a little too coarse. So HSE06's response is corrected by half of the change that PBEsol+U shows from that mesh to a converged one, since HSE06's electronic permittivity changed by about that share in our tests. Uncorrected, the mean electronic permittivity is 3.52.", "Of the 4.31 that the ions add to the mean permittivity, 0.99 comes from the vibration at 153 cm⁻¹ (kinetic energy 57% Na and 42% S), 0.79 from that at 195 cm⁻¹ (63% Na and 36% S) and 0.70 from that at 199 cm⁻¹ (52% S and 44% Na). The lowest vibration that adds 0.1 or more is at 103 cm⁻¹ (77% Na and 22% S), and adds 0.17. The polar vibrations' mean frequency, weighted by what each adds and taken over inverse squares, is 173 cm⁻¹.", "The lowest optical vibration's kinetic energy is 52% Na and 47% S, and the highest one's 86% S and 13% Na.", "For comparison, the crystal was relaxed again and calculated wholly in PBEsol, with a U of 3.9 eV on Mn. Its volume there is 0.2% larger. Its gap on the k-mesh is then 2.09 eV. That gives a mean electronic permittivity of 3.96 and a static one of 8.74, with the lowest vibration at 74 cm⁻¹. That relaxation, and any run in PBEsol with phonons or Berry phases, count in this record's times, but not in its values.", "The remaining notes are on the crystal's structure and ground state.", "Learned potentials relaxed some other structures of this formula and put them higher, and DFT didn't calculate them, so one may still be lower.", "Without a U, the gap in r²SCAN of a compound with moments on an open d shell can be several times too narrow."]}, "run_times": {"this_property": ["r²SCAN finite-difference Γ-point phonons with their ground state (44 atoms, 3×3×3 k-mesh, spin-polarised): 82 min on 16 vCPUs (AMD EPYC).", "r²SCAN single point with Berry-phase polarisation, 77 runs (44 atoms, 4×4×4 k-mesh, spin-polarised): 67 s to 4.1 min each on 16 vCPUs, summing to 2.8 h.", "HSE06 single point (44 atoms, 8 k-points, spin-polarised): 2.6 min on 16 vCPUs (AMD EPYC).", "HSE06 DFPT permittivity and Born charges with their ground state (44 atoms, 8 k-points, spin-polarised): 1.9 h on 32 vCPUs (AMD EPYC).", "PBEsol+U single point, 3 runs (44 atoms, spin-polarised): from 24 s (16 k-points) to 59 s (45 k-points) on 16 vCPUs (AMD EPYC), summing to 2.2 min.", "PBEsol+U single point with band energies, 4 runs (44 atoms, 45 k-points, spin-polarised): from 72 s (bands at 11 k-points) to 2.7 min (bands at 50 k-points) on 16 vCPUs (AMD EPYC), summing to 7.5 min.", "PBEsol+U DFPT permittivity and Born charges with their ground state (44 atoms, 8 k-points, spin-polarised): 8.8 min on 16 vCPUs (AMD EPYC).", "PBEsol+U DFPT permittivity and Born charges with their ground state (44 atoms, 3×3×3 k-mesh, further k-points of its own for the field's response, spin-polarised): 6.1 min on 16 vCPUs (AMD EPYC).", "PBEsol+U relaxation (44 atoms, 16 k-points, spin-polarised, 4 steps): 36 s on 16 vCPUs (AMD EPYC).", "PBEsol+U DFPT Γ-point phonons, permittivity and Born charges with their ground state (44 atoms, 3×3×3 k-mesh, further k-points of its own for the field's response, spin-polarised): 40 min on 16 vCPUs (AMD EPYC).", "Together these used 145 vCPU-hours."]}}